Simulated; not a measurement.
{"formula": "AgCdInSe3", "space_group": "Cm", "property": "lattice thermal conductivity", "of": {"temperature_K": 600}, "method": {"name": "the phonons' Boltzmann equation with three-phonon, four-phonon and isotope scattering, and wave-like tunnelling between branches, on forces from r²SCAN+rVV10", "program": "The DFT code, phono3py 4.13 and FourPhonon 1.3, with our own scripts for the force constants", "known_error": "In our tests near 300 K, some in PBEsol, crystals that were too anharmonic for this method or had imaginary modes came out at 0.3 to 4 times the measured value."}, "notes": ["The crystal is taken as perfectly ordered, and any mixing of its elements on one kind of site, as in a solid solution, would usually lower the conductivity, and greatly if their masses differ widely.", "An element's sites are numbered in the order in which the structure lists them.", "Wavevectors q are in the reciprocal axes of the conventional cell.", "The remaining notes are on the crystal's structure and ground state.", "r²SCAN+rVV10 puts Cu's and Ag's filled d levels too high, so such a compound's gap is typically 0.6 to 1.1 eV too narrow, and can close."], "caution": "Some of these results are doubtful; see the notes after them.", "values": {"conductivity_W_per_m_K": null}, "structure": {"cell": {"a": 14.222, "b": 4.262, "c": 6.125, "beta": 115.62}, "sites": [["Ag", "2a", 0, 0, 0], ["Cd", "2a", 0.3344, 0, 0.3319], ["In", "2a", 0.6626, 0, 0.6458], ["Se", "2a", 0.1652, 0, 0.9042], ["Se", "2a", 0.4988, 0, 0.2459], ["Se", "2a", 0.831, 0, 0.5826]], "relaxed_in": "r²SCAN+rVV10", "starting_structure": "a calculated one, made by putting other elements into a structure from the Materials Project or the Crystallography Open Database and relaxing it with the learned potential PET-OMat"}, "ground_state": {"method": "r²SCAN+rVV10", "program": "dft", "energy_above_hull_meV_per_atom": 14, "magnetic_order": "none"}, "notes_on_the_results": {"notes": ["The conductivity isn't settled, since in displacements as large as thermal motion's at 600 K the cubic forces are 34.2% of the harmonic ones, and we trust force constants of the lattice at rest only up to 30%. The fitted force constants give no imaginary phonon.", "Its phonons' widths are on average 14.8% of their frequencies, where we trust this perturbation theory only up to 8%. Without four-phonon scattering, whose calculated rates are unsure once they are so high, the mean width would be 6.1%. The solution itself came to 0.42 W/(m K), as a mean over directions. That and the figures below may be far off, and count as no values. In our tests, crystals that were too anharmonic mostly came out at 0.4 to 0.9 times their measured conductivities, but CuI at 4 times. The force constants were fitted to the forces in 244 randomly displaced supercells, without the long-range forces of Born charges, for which the crystal's gap in r²SCAN+rVV10 is too narrow.", "By direction, the solution came to 0.37 W/(m K) along a, 0.51 along b and 0.39 along c.", "The heat capacity is 1.47 MJ/(m³ K). In displacements as large as classical thermal motion's, the cubic forces are 34% of the harmonic ones. The strongest bonds set that figure, which says little of a loosely held atom. Over all the modes, most of which carry little heat, the phonons' widths are on average 14.8% of their frequencies, and would be 6.1% without four-phonon scattering. Four-phonon collisions make 53% of the scattering of those that carry the heat.", "Half of the heat is carried by phonons below 34 cm⁻¹, and nine tenths below 97, in a spectrum that reaches 235 and whose widest gap runs from 126 to 150. Half is carried by free paths of over 2.2 nm, in modes that hold 2.0% of the heat capacity. Half is carried by phonons that are faster than 1.5 km/s, and half by those that live longer than 1.8 ps. These medians follow whichever modes still carry the heat, so more scattering can raise them.", "By frequency, in steps of 20 cm⁻¹ from zero, the shares of the heat are 34, 22, 17, 9, 9 and 5%, with 4% above 120. By branch, counted from the lowest at each wavevector, the first 6 carry 17, 23, 7, 11, 6 and 8%, and the other 12 together 28%.", "These are the 8 modes with the largest shares of the heat on this mesh of 2,210 wavevectors, each with its number of equivalent wavevectors, its frequency, speed and lifetime, and their joint share: branch 1 at q = (2/13, 0, −1/13), ×2, 7 cm⁻¹, 1.8 km/s, 65 ps, 3.1%; branch 2 at q = (1/5, 0, 0), ×2, 9 cm⁻¹, 1.8 km/s, 43 ps, 2.2%; branch 2 at q = (0, 1/17, 0), ×2, 7 cm⁻¹, 1.7 km/s, 48 ps, 2.2%; branch 1 at q = (3/65, 1/17, 1/13), ×4, 8 cm⁻¹, 1.3 km/s, 32 ps, 1.6%; branch 1 at q = (3/65, 0, 1/13), ×2, 7 cm⁻¹, 1.4 km/s, 45 ps, 1.5%; branch 2 at q = (3/65, 0, 1/13), ×2, 7 cm⁻¹, 1.5 km/s, 39 ps, 1.4%; branch 2 at q = (3/65, 1/17, 1/13), ×4, 13 cm⁻¹, 1.7 km/s, 16 ps, 1.2%; branch 3 at q = (1/5, 0, 0), ×2, 19 cm⁻¹, 3.5 km/s, 6.0 ps, 1.2%. The modes nearest Γ also stand for the longer waves that the mesh misses, so their shares, and those of the lowest frequencies, depend on the mesh. The four-phonon rates are sampled at random, so the lifetime and share of a mode that is scattered mostly that way can be far off.", "It would be 129% higher without four-phonon scattering, the same with one isotope of each element, and 1% lower by relaxation times, which treat every collision as resisting the flow. The rise without four-phonon scattering is more than those collisions' share suggests, partly since it rests on modes with little other scattering, which are sampled coarsely. Tunnelling between modes gives 39% of it, or 0.16 W/(m K), which is left out of the shares of the heat above. Our own correction for the longest sound waves, which phono3py's mesh samples poorly, gives 6% of the conductivity. In grains of 100 nm, whose walls scatter every phonon, it is 0.39 W/(m K), or 93% as much. Of the heat in those grains, tunnelling aside, half is carried below 39 cm⁻¹ and nine tenths below 99, and the lowest three branches carry 42%. With the bulk crystal's tunnelling, the conductivity within such a grain is 0.35 W/(m K) along a, 0.48 along b and 0.35 along c. Tunnelling isn't calculated again for the mean values without four-phonon scattering, with one isotope of each element and in grains, but is held at 0.16 W/(m K).", "By the fitted force constants, the lowest optical mode at Γ is 21 cm⁻¹, moving the atoms mostly along b, with 46% of its kinetic energy on Ag, 31% on Se (19% on Se2) and 18% on Cd; and the lowest mode of the waves that double the cell, at the zone-boundary point q = (1, 0, 0), is 16 cm⁻¹, moving the atoms mostly along b, with 54% of its kinetic energy on Ag and 35% on Se (27% on Se2). Under 40 cm⁻¹ the fit can be off by tens of cm⁻¹, and can hide a weak instability.", "At 600 K its phonons are strongly damped. Heat then also shifts their frequencies, which is left out, and can change the value by a third or more.", "A separate calculation of its harmonic spectrum, by frozen waves, found no imaginary mode at its own wavevectors."]}, "run_times": {"this_property": ["Drawing of randomly displaced supercells: 1 s on 4 vCPUs (Intel Xeon).", "r²SCAN+rVV10 single point, 203 runs: from 17 s (18 atoms, 32 k-points) to 7.4 min (30 atoms, 32 k-points) on 4 vCPUs, summing to 4.5 h.", "r²SCAN+rVV10 single point, 29 runs: from 10 s (18 atoms, 48 k-points) to 40 s (30 atoms, 36 k-points) on 16 vCPUs, summing to 9.3 min.", "r²SCAN+rVV10 single point, 16 runs: from 3 s (30 atoms, 3×3×3 k-mesh) to 4 s (30 atoms, 32 k-points) on one H100 GPU, summing to 59 s.", "phono3py and FourPhonon, phonon Boltzmann transport with three-phonon scattering and randomly sampled four-phonon processes, after a fit of force constants to given forces (6 atoms, 2,210 three-phonon q-points): 6.5 min on 16 vCPUs (AMD EPYC).", "Together these used 22 vCPU-hours and 59 s of an H100."]}}